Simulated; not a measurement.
{"formula": "BaCo2(PO4)2", "space_group": "R-3", "property": "relaxed structure and formation energy", "method": {"name": "r²SCAN+U (U = 2.3 eV on Co)", "program": "dft", "known_error": "On oxides and halides with a U in our tests, it missed measured formation enthalpies by 0.03 eV per atom and volumes by 1% on average. Its competing phases and elements may have used any of our builds. Put on one zero, their energies agreed within 0.13 meV per atom in nine of ten, but about one magnetic run in fifty ended in another state."}, "notes": ["A learned potential took the relaxation's first steps, and DFT finished it. No distortion of lower symmetry was looked for, except any that an order of spins or orbitals brings, so the crystal may be unstable against one.", "The hull is built from a list of measured and predicted phases of these elements, in the same method. Most of those were relaxed by a learned potential and then loosely by DFT, which in a few left the potential's cell as it was.", "The energies of the metals with a U, and of O₂, F₂ and Cl₂, each have a shift that is fitted to measured formation enthalpies.", "A label such as O1 counts that element's sites, in the structure's order.", "The formation energy is relative to bcc Ba, Co's fitted energy, black P (measured enthalpies usually start from red P or else from white P, which lies higher) and O₂'s fitted energy.", "In our tests on oxides, the gap in r²SCAN with a U missed measured ones by 0.5 eV on average, and was about as often too wide as too narrow.", "r²SCAN+U can choose the wrong magnetic order, or give one to a crystal that really has none."], "caution": "Some of these results are doubtful; see the notes after them.", "values": {"formation_energy_eV_per_atom": -2.464, "energy_above_hull_meV_per_atom": 0, "band_gap_eV": 2.86, "gap_is_direct": false, "least_direct_gap_eV": 3.15, "density_g_per_cm3": 4.66, "volume_Å3_per_atom": 12.2, "magnetic_order": "ferromagnetic", "kind_of_order_is_decided_in_this_method": false, "net_moment_μB_per_formula_unit": 6.0, "dimensions_of_bonding": 3, "is_polar": false, "nearest_neighbours_Å": {"P–O": 1.51, "Co–O": 2.08, "Ba–O": 2.88}, "neighbours": {"Ba": "12 O (6 at 2.88 and 6 at 3.13 Å)", "Co": "6 O (3 at 2.08 and 3 at 2.11 Å) and 3 Co at 2.81 Å [CoO₆ octahedron, angles 86 to 96°]", "P": "4 O (1 at 1.51 and 3 at 1.56 Å)", "O1": "1 P at 1.51 Å and 3 Ba at 2.88 Å", "O2": "1 P at 1.56 Å, 2 Co at 2.08 and 2.11 Å and 1 Ba at 3.13 Å"}, "shortest_distances_of_other_pairs_Å": {"Ba–Co": 3.96}, "lowest_mixture_of_other_formulas": [{"formula": "Co3(PO4)2", "space_group": "P2_1/c", "share_of_atoms": 0.5, "formation_energy_eV_per_atom": -2.041, "structure_is_from": "the Materials Project"}, {"formula": "Ba2Co(PO4)2", "space_group": "P2_1/c", "share_of_atoms": 0.5, "formation_energy_eV_per_atom": -2.842, "structure_is_from": "the Materials Project"}], "energy_above_that_mixture_meV_per_atom": -23}, "measured": ["Measured at 298 K: a = 4.855 Å and c = 23.216 Å (Bircsak and Harrison, Acta Crystallographica C, 1998; COD 2007824). The relaxed volume is 0.4% larger. In the measured cell, the relaxed fractional coordinates put every atom within 0.01 Å of its measured place.", "Measured: volume 12.15 Å³/atom (298 K, diffraction)."], "structure": {"cell": {"a": 4.86, "c": 23.267}, "sites": [["Ba", "3a", 0, 0, 0], ["Co", "6c", 0, 0, 0.1703], ["P", "6c", 0, 0, 0.4256], ["O", "6c", 0, 0, 0.3605], ["O", "18f", 0.0116, 0.309, 0.5526]], "relaxed_in": "r²SCAN+U (U = 2.3 eV on Co)", "before_relaxation": {"source": "a calculated one from the Materials Project", "space_group": "P-1", "cell": {"a": 4.768, "b": 4.872, "c": 8.518, "alpha": 90.41, "beta": 106.11, "gamma": 119.22}, "sites": [["Ba", "1a", 0, 0, 0], ["Co", "2i", 0.3275, 0.1492, 0.5051], ["P", "2i", 0.1432, 0.571, 0.7188], ["O", "2i", 0.0882, 0.8508, 0.6587], ["O", "2i", 0.2024, 0.7565, 0.3403], ["O", "2i", 0.2748, 0.6355, 0.9087], ["O", "2i", 0.4046, 0.5551, 0.6486]]}}, "notes_on_the_results": {"notes": ["The crystal's relaxation began in space group P-1 with 13 atoms in the primitive cell, and ended within 0.03 Å of the higher symmetry of space group R-3.", "Through its 12 O, Ba shares faces with 2 Co, edges with 6 Ba and 6 P, and corners with 6 Co. Through its 6 O, Co shares a face with 1 Ba, edges with 3 Co, and corners with 3 Ba and 6 P. Through its 4 O, P shares edges with 3 Ba, and corners with 6 Co.", "Another structure of this formula, a measured one (COD 4335567) in space group P2_1/c, lies 15 meV per atom above the crystal.", "The relaxed crystal is itself among the listed phases, one from the Materials Project, and the Materials Project or the COD lists a sample in its space group.", "The magnetic order is undecided, since the lowest states are too close to rank with confidence.", "Occupations of the d shells' natural orbitals, out of 1 for each spin, with U = 2.3 eV on Co: Co, majority 1.00 × 3, 0.99 × 2 and minority 0.99 × 2, 0.11 × 2, 0.05.", "The electrons with a U may settle in several states, and this is the lowest that a search found in this cell.", "The band gap is indirect, from a point near k = (0.33, 0.33, 0) to Γ. Both edges of the gap belong to the minority spin. The least direct gap within one spin lies at a point near k = (0.29, 0.29, 0). Here k is in the reciprocal axes of the conventional cell."]}, "run_times": {"relaxation_and_ground_state": ["The learned potential PET-OMat, first guess at the structure, which DFT may not use (13 atoms): 12 s on 4 vCPUs (Intel Xeon).", "r²SCAN+U single point, 9 runs (13 atoms): from 6 s (64 k-points, light settings) to 28 s (60 k-points, spin-polarised) on 4 vCPUs (AMD EPYC), summing to 1.9 min.", "r²SCAN+U single point, 8 runs (spin-polarised): from 7 s (26 atoms, 49 k-points, light settings) to 26 s (52 atoms, 32 k-points, light settings) on 16 vCPUs (AMD EPYC), summing to 1.7 min.", "r²SCAN+U search for the lowest filling of the orbitals, 2 runs (13 atoms, spin-polarised, light settings): 16 s (25 k-points) and 1.9 min (18 k-points) on 4 vCPUs (AMD EPYC).", "r²SCAN+U relaxation, 3 runs (spin-polarised): from 19 s (13 atoms, 60 k-points, 8 steps) to 39 s (26 atoms, 128 k-points, 2 steps) on 16 vCPUs (AMD EPYC), summing to 87 s.", "r²SCAN+U single point (13 atoms, 64 k-points, spin-polarised): 15 s on 4 vCPUs (AMD EPYC).", "r²SCAN+U single point with band energies, 2 runs (13 atoms, 256 k-points, spin-polarised): 11 s (bands at 45 k-points) and 15 s (bands at 70 k-points) on 16 vCPUs (AMD EPYC).", "Together these used 76 vCPU-minutes."]}}